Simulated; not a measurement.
{"formula": "NiRu3Rh2", "space_group": "P-1", "property": "band gap", "method": {"name": "HSE06, without phonons or spin–orbit coupling", "program": "dft", "known_error": "In our tests HSE06 closed several narrow gaps, of up to 0.3 eV, and an optical one of 0.75 eV. A zero can also be false where the real crystal has a lower symmetry."}, "caution": "The crystal's structure or ground state is in some doubt; see the notes after the results.", "values": {"band_gap_eV": 0.0}, "structure": {"cell": {"a": 4.631, "b": 5.027, "c": 6.816, "alpha": 83.46, "beta": 89.94, "gamma": 89.95}, "sites": [["Ni", "2i", 0.0846, 0.4143, 0.335], ["Ru", "2i", 0.0829, 0.7538, 0.9981], ["Ru", "2i", 0.4129, 0.0812, 0.1661], ["Ru", "2i", 0.4129, 0.7482, 0.5024], ["Rh", "2i", 0.0811, 0.0883, 0.6639], ["Rh", "2i", 0.4191, 0.4199, 0.8317]], "relaxed_in": "r²SCAN", "starting_structure": "a calculated one from the Alexandria database"}, "ground_state": {"method": "r²SCAN", "program": "dft", "energy_above_hull_meV_per_atom": 70, "band_gap_eV": 0.0, "magnetic_order": "ferromagnetic", "kind_of_order_is_decided_in_this_method": false}, "notes_on_the_results": {"notes": ["Neither spin has a gap at the Fermi level in HSE06.", "The remaining notes are on the crystal's structure and ground state.", "The magnetic order is undecided, since the lowest states are too close to rank with confidence. DFT often gives a metal weak moments that the real one lacks, so this one's may not be real."]}, "run_times": {"this_property": ["HSE06 single point with band energies (12 atoms, 96 k-points, bands at 16 k-points, spin-polarised): 4.6 min on 16 vCPUs (Intel Xeon).", "HSE06 single point (12 atoms, 96 k-points, spin-polarised): 3.5 min on 16 vCPUs (Intel Xeon).", "Together these used 2.1 vCPU-hours."]}}